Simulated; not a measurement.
{"formula": "EuCu", "space_group": "Pnma", "property": "Bader charges", "method": {"name": "r²SCAN, with Bader's analysis of the density", "program": "our DFT code", "known_error": "In our tests on over 100 crystals, our DFT code's and VASP's mean charges of an element differed by 0.01 e in the median, and by about 0.3 e at most, in perchlorates, where our DFT code's match a calculation with all the electrons."}, "notes": ["A Bader charge is not an oxidation state: in a salt it's usually smaller, and in an alloy it also counts how the atoms share the space.", "Our own script averages the atoms' charges, and gives any maximum of the density on a bond between two like atoms of a non-metal or metalloid to those atoms.", "Electrons between the atoms, as in an electride, count as an atom's unless the density has a maximum there.", "The remaining notes are on the crystal's structure and ground state.", "r²SCAN puts Eu's filled 4f levels too high, which narrows the gap of a compound of divalent Eu or closes it, and its volume can be 5% too small.", "r²SCAN can choose the wrong magnetic order in a metal."], "values": {"mean_charges_e": {"Eu": 1.06, "Cu": -1.06}, "mean_basin_volumes_Å3": {"Eu": 24.2, "Cu": 25.4}}, "structure": {"cell": {"a": 7.844, "b": 4.307, "c": 5.871}, "sites": [["Eu", "4c", 0.1783, 0.25, 0.1222], ["Cu", "4c", 0.0293, 0.25, 0.5995]], "relaxed_in": "r²SCAN", "starting_structure": "a calculated one from the Materials Project"}, "ground_state": {"method": "r²SCAN", "program": "our DFT code", "energy_above_hull_meV_per_atom": 0, "magnetic_order": "ferromagnetic"}, "run_times": {"this_property": ["Our DFT code, r²SCAN single point with Bader charges (8 atoms, 576 k-points, spin-polarised): 48 s on 16 vCPUs (AMD EPYC)."]}}